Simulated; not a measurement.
{"material": "amorphous Al₆₆Li₃₄ oxide", "family": "silicate glasses and oxynitrides", "design": {"base": "Al", "second": "Li", "second_percent": 34, "third": null, "third_percent": 0, "fourth": null, "fourth_percent": 0, "nitrogen": 0}, "nominal_atomic_percent": {"Al": 30.56, "Li": 15.74, "O": 53.7}, "method": "The learned potential PET-MAD-S 1.6 cooled 6 melts of about 99 atoms (starting temperature 3100 to 3700 K) at 85 to 100 K/ps, with its pressure corrected to DFT's, to 45% of their starting temperature, and then to 300 K in a few ps. r²SCAN+rVV10 then relaxed each glass's atoms and volume at 0 K. Springs kept the hot anions from pairing. So fast a quench leaves more disorder than a real glass has, and the composition may really crystallise or unmix. VASP then calculated the cells in r²SCAN+rVV10 at one k-point, without spin. A cell counts as relaxed if no force is over 0.15 eV/Å. A learned potential proposes how the ions follow a strain or a field, and directions in which it slides are pinned. That can leave one cell's modulus a fifth too high. The moduli are Voigt's averages, an upper bound. Neighbours are counted within 1.32 times the cation's usual distance to its three nearest anions, and their means are over the cations. The mean bond length averages each kind of bond's median. The formation energy is from the elements' crystals and molecules, whose runs had their own cutoff and k-meshes, with no correction. The electrons' responses are plain r²SCAN's. The spectrum is of independent electrons on a finer mesh, with the empty bands raised by HSE06's shift. Tauc's line is fitted where α is 30,000 to 200,000 per cm, and no gap is given where it ends well below the cells' lowest transitions. The index is at 633 nm, from ε∞ in a finite field, with that spectrum's dispersion.", "check_against_measurements": {"summary": "Against measurements on dense films and bulk glasses of oxides and oxynitrides, this method's mean error, and its root-mean-square error in a change, were: density 1% low and 5% (45 cases); Young's modulus 18% low and 21% (29 cases); index 1% high and 3% (34 cases); dielectric constant κ 3% low and 37% (76 cases); Tauc gap 13% low and 23% (31 cases, and 1 with no value). Over amorphous materials of all sorts, they were 1% high and 2% for 50 bond lengths, and 1% high and 13% for 53 coordination numbers. No formation energy or thermal conductivity was compared.", "properties": {"density": {"bar": "met", "least_change_taken_as_resolved": "12%"}, "Young's modulus": {"bar": "missed, with an error in a change of 21% (23% among films), against a bar of 11% and 64% for predicting no change", "least_change_taken_as_resolved": "26%"}, "refractive index": {"bar": "missed, with an error in a change of 4.1% among films, against a bar of 3.5% and 19% for predicting no change", "least_change_taken_as_resolved": "7%"}, "dielectric constant κ": {"bar": "missed, with an error in a change of 37% (45% among films), against a bar of 15% and 90% for predicting no change", "least_change_taken_as_resolved": "57%"}, "Tauc gap": {"bar": "missed, with an error in a change of 23%, against a bar of 9% and 39% for predicting no change", "least_change_taken_as_resolved": "26%"}, "mean bond length": {"bar": "missed, with an error in a change of 2.7% among films, against a bar of 2% and 22% for predicting no change", "least_change_taken_as_resolved": "4%"}, "mean coordination number": {"bar": "missed, with an error in a change of 13% (15% among films), against a bar of 10% and 69% for predicting no change", "least_change_taken_as_resolved": "17%"}}}, "density_g_per_cm3": {"mean": 2.721, "standard_error": 0.012, "cells": 6}, "youngs_modulus_gpa": {"mean": 115.662, "standard_error": 2.077, "cells": 6}, "refractive_index": {"mean": 1.628, "standard_error": 0.003, "cells": 4}, "static_dielectric_constant": {"mean": 8.065, "standard_error": 0.202, "cells": 4}, "tauc_gap_ev": {"mean": 5.616, "standard_error": 0.047, "cells": 4}, "mean_coordination": {"mean": 4.13, "standard_error": 0.032, "cells": 6}, "mean_bond_length_angstrom": {"mean": 1.848, "standard_error": 0.006, "cells": 6}, "formation_energy_ev_per_atom": {"mean": -3.01, "standard_error": 0.006, "cells": 6}, "reuss_lower_bound_on_youngs_modulus_gpa": 105.716, "neighbours": {"Al": {"O": {"number": 4.22, "median_distance_angstrom": 1.777}}, "Li": {"O": {"number": 3.957, "median_distance_angstrom": 1.995}}, "O": {"Al": {"number": 2.4, "median_distance_angstrom": 1.777}, "Li": {"number": 1.162, "median_distance_angstrom": 1.995}}}, "spectrum": {"note": "Near and below the gap it includes the defect states that so fast a quench leaves.", "photon_energy_ev": [4.6, 5.1, 5.6, 6.1, 6.6, 7.1, 7.6, 8.1, 8.6], "epsilon_2": [0.0, 0.0, 0.012, 0.048, 0.207, 0.407, 0.649, 0.895, 1.049]}, "notes_on_the_results": {"remarks": ["HSE06's highest filled and lowest empty levels at Γ, which may be a defect's, lie 5.62, 5.58, 5.34, 5.54 eV apart in the cells. It puts the six levels on each side of the gap 1.13 eV further apart, on average, than r²SCAN does.", "Tauc's line is fitted to the cells' mean r²SCAN spectrum of independent electrons, raised by that much, where α is 30,000 to 200,000 cm⁻¹. α first reaches 10,000 cm⁻¹ at 6.20 eV and 100,000 cm⁻¹ at 7.35 eV.", "The cells' own indices are 1.631, 1.632, 1.621, 1.631, and those cells' mean density is 2.727 g/cm³."]}, "run_times": ["melt and quench on the learned potential PET-MAD-S 1.6 (with VASP's single points, to correct its pressure), 6 runs (99 to 100 atoms): 3,180 to 6,664 s each on 4 vCPUs (AMD EPYC, Intel Xeon).", "r²SCAN+rVV10 relaxation in VASP, 6 runs (99 to 100 atoms): 237 to 460 s each on 16 vCPUs (AMD EPYC, Intel Xeon).", "r²SCAN response to a field in VASP, 4 runs (99 to 100 atoms): 668 to 732 s each on 16 vCPUs (AMD EPYC, Intel Xeon).", "r²SCAN+rVV10 force constants in VASP, 4 runs (99 to 100 atoms): 411 to 648 s each on 16 vCPUs (AMD EPYC, Intel Xeon).", "r²SCAN+rVV10 elastic constants in VASP, 6 runs (99 to 100 atoms): 568 to 1,520 s each on 16 vCPUs (AMD EPYC).", "HSE06 levels in VASP, 4 runs (99 to 100 atoms): 69 to 131 s each on 16 vCPUs (AMD EPYC, Intel Xeon).", "r²SCAN optical spectrum in VASP, 4 runs (99 to 100 atoms): 365 to 570 s each on 16 vCPUs (AMD EPYC, Intel Xeon)."]}